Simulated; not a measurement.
{"formula": "Ti6ZnIn", "space_group": "Pm-3", "property": "a calculation that gave no result", "of": {"calculation": "the spins' linear response", "settings": {"transition": "Néel", "functional": "r2SCAN"}}, "method": {"name": "the spins' linear response, for the crystal as relaxed in r²SCAN", "program": "dft"}, "caution": "The crystal's structure or ground state is in some doubt; see the notes after the results.", "structure": {"cell": {"a": 5.148}, "sites": [["Ti", "6f", 0.2447, 0, 0.5], ["Zn", "1a", 0, 0, 0], ["In", "1b", 0.5, 0.5, 0.5]], "relaxed_in": "r²SCAN", "starting_structure": "a calculated one from the Open Quantum Materials Database"}, "ground_state": {"method": "r²SCAN", "program": "dft", "energy_above_hull_meV_per_atom": 28, "magnetic_order": "antiferromagnetic"}, "notes_on_the_results": {"notes": ["The calculation in r²SCAN gave no ordering temperature. The response couldn't be completed, as happens where a moment dies on the finer mesh or the state is unstable, so there are no values.", "The remaining notes are on the crystal's structure and ground state.", "Only some starts reach its moments, and DFT often gives such a metal moments that the real one lacks, so this one's may not be real.", "In its magnetic order, a distortion strains the crystal by up to 0.2%, which is averaged out in the structure that is given."]}, "run_times": {"this_calculation": ["r²SCAN single point (16 atoms, 54 k-points, spin-polarised, light settings): 24 s on 4 vCPUs (AMD EPYC).", "r²SCAN single point with exchange couplings, stopped by an error (16 atoms, 432 k-points, spin-polarised): 29 min on 16 vCPUs (AMD EPYC).", "Together these used 7.7 vCPU-hours."]}}